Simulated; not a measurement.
{"formula": "Rb3Dy3HfSe8", "space_group": "R-3m", "property": "refractive index and optical absorption", "method": {"name": "r²SCAN+rVV10 by independent particles, moved to HSE06's gap, without excitons, local fields, phonons or spin–orbit coupling", "program": "our DFT code", "known_error": "We have no test with 4f electrons held in the core, and in our tests on 54 other crystals with direct gaps over 1.2 eV, it missed the refractive index measured below the gap by 3% on average."}, "notes": ["The 4f electrons of Dy are held in the core, so every transition from or to them is missing, and the real crystal can absorb light below these onsets.", "The onsets share the error of HSE06's gap. In our tests on six semiconductors with 4f electrons in the core, HSE06's gap was narrower than the measured one, mostly an edge of absorption, by 0.35 eV on average and by up to 0.6.", "The remaining notes are on the crystal's structure and ground state.", "Dy is calculated as trivalent, with its 4f electrons held in the core, so their moment and levels are left out. Its PAW file is pslibrary's, regenerated with an added f projector that was set by agreement with VASP.", "The gap in r²SCAN+rVV10 is typically 20 to 30% too narrow, by our tests.", "With spin–orbit coupling a gap in r²SCAN+rVV10 is usually too narrow, so it needn't be nearer the real one than the gap without.", "The ground state's values with spin–orbit coupling are our DFT code's without it, plus the changes that VASP finds in r²SCAN, since our DFT code can't add it with our PAW files that hold 4f electrons in the core."], "caution": "Some of these results are doubtful; see the notes after them.", "values": {"refractive_index_at_long_wavelengths": 2.33, "electronic_permittivity": 5.41, "refractive_index_at_589_nm": 2.52, "refractive_index_at_589_nm_by_polarisation": {"across c": 2.6, "along c": 2.34}, "birefringence_at_long_wavelengths": 0.169, "birefringence_at_589_nm": 0.258, "abbe_number": null, "onset_of_direct_absorption_at_1_per_μm_eV": 2.7, "onset_above_band_gap_eV": 0.41, "onset_of_direct_absorption_at_10_per_μm_eV": 3.29, "direct_absorption_at_589_nm_per_μm": 0, "efficiency_of_an_ideal_solar_cell_0.5_μm_thick_by_direct_absorption_percent": 8.7}, "structure": {"cell": {"a": 8.162, "c": 24.14}, "sites": [["Rb", "9d", 0.5, 0, 0.5], ["Dy", "9e", 0.5, 0, 0], ["Hf", "3a", 0, 0, 0], ["Se", "6c", 0, 0, 0.2677], ["Se", "18h", 0.1585, 0.8415, 0.0633]], "relaxed_in": "r²SCAN+rVV10", "starting_structure": "a calculated one from the Alexandria database"}, "ground_state": {"method": "r²SCAN+rVV10", "program": "our DFT code", "energy_above_hull_meV_per_atom": 6, "magnetic_order_without_4f_moments": "none"}, "notes_on_the_results": {"notes": ["Every transition is moved up by 0.46 eV, which makes the least direct gap 2.29 eV, as in HSE06. That is also its band gap.", "The transition across r²SCAN+rVV10's least direct gap, at Γ, is weak: its Kane energy 2|p|²/m is 0.06 eV, as a mean over polarisations (0.09 across c and 0.00 along c). That is summed over the 2 transitions within about 0.03 eV of the lowest. The first transition at that point whose mean Kane energy is 1 eV or more lies 0.89 eV higher.", "Direct absorption that is under 1 per μm, but can still matter in a thick piece, begins at the least direct gap of 2.29 eV.", "Some polarisation reaches 1 per μm at 2.61 eV, and at 3.22 eV all of them do, a spread of 0.62 eV. By axis, it is first reached at 2.61 eV across c and 3.22 eV along c.", "Up to 9 eV, the mean ε₂, smoothed by 0.1 eV, has peaks of 8.3 at 3.7 eV, 4.3 at 4.8 eV and 7.4 at 7.2 eV.", "The mean index rises by 0.2050 from 656 to 486 nm, for an Abbe number of 7.4, which doesn't count, since the crystal absorbs at or near those wavelengths.", "Sunlight (AM1.5G) offers 9.2 mA/cm² above the band gap of 2.29 eV, of which a film 500 nm thick on a mirror, with no reflection at its front, absorbs 4.8. With only the radiative loss of a perfect absorber with that gap, a film's efficiency would be 8.7%.", "Spin–orbit coupling, which is left out, narrows the least direct gap by an estimated 0.17 eV, and may move the onsets by as much.", "The remaining notes are on the crystal's structure and ground state.", "The ground state's band edges weren't searched for again with spin–orbit coupling, so its gap with that may be too wide."]}, "run_times": {"this_property": ["Our DFT code, HSE06 single point with band energies (15 atoms, 25 k-points, bands at 2 k-points): 2.1 min on 16 vCPUs (Intel Xeon).", "Our DFT code, r²SCAN+rVV10 single point with independent-particle optics (15 atoms, 50 k-points, 208 bands, k·p interpolation between the k-points): 56 s on 4 vCPUs (AMD EPYC).", "Our DFT code, r²SCAN+rVV10 single point with independent-particle optics (15 atoms, 50 k-points, 1 k-point for the optics, 49 empty bands): 32 s on 4 vCPUs (AMD EPYC).", "Together these used 40 vCPU-minutes."]}}